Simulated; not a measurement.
{"formula": "NaNdTiO4", "space_group": "P4/nmm", "property": "point defect", "of": {"defect": "Nd on Na's site"}, "method": {"name": "r²SCAN supercell at one k-point, searched from several starting structures in PBEsol, corrected for its size, and set against HSE06's band edges, with the 4f electrons of Nd held in the core, as many as Nd³⁺ has", "program": "VASP 6.6.1, with our DFT code for the band edges and the permittivity, and pydefect 0.10.1 for the correction", "known_error": "This sort of defect wasn't checked systematically, but donors' levels deeper than 0.1 eV were 0.4 eV from measured ones on average, and anion vacancies' 0.6 eV; any level at which the 4f shell of Nd gains or loses an electron is missing, and so is any charge that needs one; formation energies were 0.5 eV off for Schottky and Frenkel pairs, nearly all in halides, and a like calculation of neutral oxygen vacancies was 0.8 eV off."}, "notes": ["Charges from +2 to 0 were calculated, in a supercell of 112 atoms whose images lie 10.5 Å apart. There, at one mean-value k-point, away from Γ, VASP relaxed ten defect structures with PBEsol, and then, with r²SCAN, the best at each charge that the defect held. A relaxation stops, often at its first step in the second functional, once it is predicted to gain under 4 meV more in the first or 8 meV in the second, and that gain is counted. One that runs out of steps may have up to 50 meV left. The size correction (after Kumagai and Oba) uses a static permittivity of 11 to 29 by axis.", "Aligned by the mean electrostatic potential, HSE06's valence-band top lies 0.73 eV below r²SCAN's, and its conduction-band bottom 0.53 eV above r²SCAN's, whose gap is 3.03 eV with the supercell's settings. The 4f electrons of Nd are held in the core, so any band edge, level or trapping that they would bring is left out. Unless it is said below, a deep level stays put while those edges move, so its depth changes by that edge's shift.", "Only the nearest neighbours are listed, so longer bonds may be left out. In such a compound of Ti, HSE06's gap may be too wide as well as too narrow, and the levels' depths err with it. The edges' error also passes into the formation energies of charged states, and of those with a shallow or localised carrier.", "The remaining notes are on the crystal's structure and ground state.", "Nd is calculated as trivalent, with its 4f electrons held in the core, so their moment and levels are left out. Its PAW file is pslibrary's, regenerated with an added f projector that was set by agreement with VASP.", "The gap in r²SCAN is usually too narrow, but the 4f levels that are left out, above all Pr's and Tb's, can really lie inside a wide gap, and make the real one narrower still."], "caution": "Some of these results are doubtful; see the notes after them.", "structure": {"origin_choice": 2, "cell": {"a": 3.722, "c": 13.024}, "sites": [["Na", "2c", 0.25, 0.25, 0.0825], ["Nd", "2c", 0.25, 0.25, 0.3912], ["Ti", "2c", 0.25, 0.25, 0.773], ["O", "2c", 0.25, 0.25, 0.5704], ["O", "2c", 0.25, 0.25, 0.9071], ["O", "4f", 0.75, 0.25, 0.2645]], "relaxed_in": "r²SCAN", "starting_structure": "a calculated one from the Materials Project"}, "values": {"host_band_gap_eV": 4.28, "stable_charges": [2, 1], "further_charges_may_be_stable": true, "transition_levels": [{"charges": "+2/+1", "above_valence_band_eV": null, "below_conduction_band_eV": null}], "formation_energy_with_fermi_level_at_valence_band_top_eV": {"+2": -7.35, "+1": null}, "formation_energy_with_fermi_level_in_mid_gap_eV": -3.06, "growth_for_these_energies": {"favours_the_defect": "most", "chemical_potentials_from_elements_at_0_K_eV": {"Nd": -1.32, "Na": 0.0}, "in_equilibrium_with": ["elemental Na", "solid Nd₂TiO₅ from the Materials Project", "solid NdTiO₃ from the Materials Project"]}, "opposite_growth": {"chemical_potentials_from_elements_at_0_K_eV": {"Nd": -7.35, "Na": -1.92}, "in_equilibrium_with": ["O₂ gas at 1000 K and 1 bar", "solid Na₂TiO₃ from Alexandria"], "adds_to_formation_energy_eV": 4.11}, "unpaired_electrons_outside_4f_shells": {"+2": 0, "+1": 1}}, "ground_state": {"method": "r²SCAN", "program": "our DFT code", "energy_above_hull_meV_per_atom": 0, "magnetic_order_without_4f_moments": "none"}, "notes_on_the_results": {"notes": ["The perfect crystal gains by a distortion that a defect or a carrier set off in another calculation, so it is probably unstable at 0 K, and these numbers are for the undistorted form.", "It isn't known whether the defect can turn negative.", "At a charge of +2, it has 5 O at 2.32 to 2.48 Å, where Na had 5 O at 2.28 to 2.64 Å. At a charge of +1 the defect has the localised electron. 26% of its orbital is on one Ti, with 62% in all on six more Ti, up to 5.3 Å away. The first Ti's 6 bonds to O, of 1.80 to 2.54 Å, lengthen by between 0.01 and 0.04 Å.", "The following capture's numbers are only for information, and aren't settled, since the energy of one of its two charges isn't. At a charge of +1 the defect can capture a hole from the valence-band top, which frees 3.97 eV. The atoms then move, by 1.7 amu^½ Å in mass-weighted distance, and give 0.77 eV to phonons, so the emission peaks at 3.21 eV. Of that relaxation, 0.35 eV is the correction for the cell's size, mostly for the ions' polarisation beyond it. The motion and its forces are only those within the cell. By the forces that set off that motion, the phonons' mean energy is 64 meV, and so the Huang–Rhys factor is 12. That makes the band 0.52 eV wide at half its height in the cold, and 0.57 eV at 300 K. The two states' parabolas cross 3.4 eV up, which is the classical barrier to capture without light. Any error in HSE06's gap passes into these energies.", "These further numbers aren't settled. A state at a charge of 0 isn't counted, since this method can't put a further, loosely held electron on the same footing as the trapped first one. If it is counted, then by r²SCAN's own states, at +2, +1 and 0, without the trapped one, (+1/0) lies 0.28 eV inside the conduction band. A carrier in a wide orbital is counted from its band edge there, and moves with it from r²SCAN to HSE06. The energy of so spread an electron depends on the cell. At its one k-point, the perfect crystal's lowest empty level lies 0.19 eV above the conduction-band bottom.", "At a charge of +1 the electron is loosely trapped. In our tests such ones came out up to 1.1 eV deeper than in HSE06, so that charge's energy and levels aren't settled. Whether a charge more negative than +1 is stable isn't known, since that turns on an energy that this method can't give.", "These numbers aren't settled, and are only for information. With the Fermi level at the valence-band top, the formation energy came out at −3.38 eV at a charge of +1 and 0.88 eV or less at 0. A bound isn't a run's energy, but that of the next charge with a weakly bound carrier added. A localised carrier's energy is from an orbital of the distorted cell without it, and moves with its band edge from r²SCAN to HSE06. Counted from the valence-band top, the runs put the level (+2/+1) at 3.97 eV.", "O₂ is taken as no richer than at 1000 K and 1 bar, and all else is at 0 K. With the Fermi level less than 3.67 eV above the valence-band top its energy is below zero, so it would form until it had pushed the Fermi level back."]}, "run_times": {"this_property": ["Our DFT code, r²SCAN single point (14 atoms, 50 k-points): 7 s on 4 vCPUs (AMD EPYC).", "Our DFT code, HSE06 single point with band energies (14 atoms, 36 k-points, bands at 1 k-point): 48 s on 16 vCPUs (AMD EPYC).", "Our DFT code, r²SCAN single point with band energies (14 atoms, 128 k-points, bands at 4 k-points): 8 s on 4 vCPUs (AMD EPYC).", "Our DFT code, r²SCAN DFPT Γ-point phonons, permittivity and Born charges with their ground state (14 atoms, 50 k-points, 144-point k-mesh for the field's response in a reduced basis, 288-point k-mesh for the sum of the electric susceptibility): 3.0 min on 16 vCPUs (AMD EPYC).", "pydefect, finite-size charge corrections, 14 runs: 2 to 5 s each on 4 vCPUs (AMD EPYC), summing to 48 s.", "Its runs, timed or not, include those on the perfect crystal, and any on an element, but not those behind its hull of competing phases."]}}